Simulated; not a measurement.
{"formula": "CdPoI", "space_group": "C2/m", "property": "one free layer's structure and bands, and the energy to peel it off the crystal", "method": {"name": "r²SCAN+rVV10, with HSE06 for the gap that is marked so", "program": "dft", "known_error": "In our tests its exfoliation energies lay within the wide scatter of measurements for three crystals and 35% under the one measurement for a fourth, the gaps of 11 monolayers were on average a fifth narrower than tunnelling spectra give on a substrate (which itself narrows them), and the ionisation energies of three dichalcogenides were within 0.15 eV of the usual values on a substrate, so that with the narrow gaps their affinities came out 0.4 to 0.6 eV too large, while wide-gap BN's ionisation energy was 1.5 eV too small. Those tests were all without HSE06."}, "notes": ["X lies along the layer's a, and Y along its b.", "The layer's other figures leave out spin–orbit coupling.", "The layer was relaxed with about 14 Å of vacuum between its images, keeping its symmetry, and wasn't tested for distortions or unstable vibrations. Its cell is converged to about 0.3% by its stress, with any steps made between relaxations in fixed cells.", "The space group and the ground state are the bulk crystal's, as are the sizes of the errors in the later notes, though their warnings about the method hold for the layer too.", "The remaining notes are on the crystal's structure and ground state.", "Nearly all the compounds of Po from which the hull is built are copies of like elements' compounds, so a missing competing phase is likelier than usual.", "The ground state's two gaps alone don't show whether spin–orbit coupling has inverted the bands.", "Without spin–orbit coupling, the gap in r²SCAN+rVV10 of a compound of Pb, Bi or Po can be far wider than the real one, as it is in PbTe and Bi₂Te₃.", "With spin–orbit coupling a gap in r²SCAN+rVV10 is usually too narrow, unless the bands are inverted, so it needn't be nearer the real one than the gap without."], "caution": "Some of these results are doubtful; see the notes after them.", "values": {"exfoliation_energy_meV_per_Å2": 19.8, "exfoliation_energy_meV_per_atom": 119, "layer_band_gap_eV": 1.35, "layer_gap_is_direct": null, "layer_least_direct_gap_eV": 1.37, "layer_least_direct_gap_at": "a point 0.4 of the way from Γ to Y", "layer_band_gap_hse06_eV": 1.79, "layer_band_gap_with_spin_orbit_eV": 1.16, "layer_ionisation_energy_eV": 5.1, "layer_electron_affinity_eV": 3.75, "layer_magnetic_order": "none", "layer_thickness_between_outermost_nuclei_Å": 4.06, "layer_strain_when_freed_percent": {"least": -0.8, "greatest": 0.2}, "layer_spacing_in_the_crystal_Å": 6.39, "shortest_contact_between_layers_Å": 3.63}, "structure": {"free_layer": {"layer_group_in_its_standard_setting": "p2/m11", "cell": {"a": 4.576, "b": 7.853, "gamma": 90.0}, "columns": ["element", "x", "y", "height_Å"], "atoms": [["Cd", 0.0, 0.2859, -0.69], ["Cd", 0.0, 0.7141, 0.69], ["Po", 0.5, 0.0738, -1.345], ["Po", 0.5, 0.9262, 1.345], ["I", 0.0, 0.6058, -2.029], ["I", 0.0, 0.3942, 2.029]], "relaxed_in": "r²SCAN+rVV10"}, "bulk_crystal": {"cell": {"a": 12.834, "b": 4.569, "c": 7.918, "beta": 95.71}, "sites": [["Cd", "4i", 0.0673, 0, 0.2886], ["Po", "4i", 0.3905, 0, 0.9175], ["I", "4i", 0.1484, 0, 0.6374]], "relaxed_in": "r²SCAN+rVV10", "starting_structure": "a guess, made by putting other elements into another crystal's structure, with its cell estimated from like compounds, by learned potentials and a fit to DFT's volumes"}}, "ground_state": {"method": "r²SCAN+rVV10", "program": "dft", "energy_above_hull_meV_per_atom": 27, "magnetic_order": "none"}, "notes_on_the_results": {"notes": ["The layer's gap comes out indirect, with its valence top at Y and its conduction bottom at a point 0.3 of the way from Γ to Y, but by under 0.1 eV, too little for the method to settle.", "In HSE06, by the DFT code, at the same positions and without spin–orbit coupling, the layer's gap is 1.79 eV, direct or nearly so. The crystal's gap in HSE06 is 1.21 eV.", "In the DFT code's r²SCAN+rVV10, the layer's gap is 1.16 eV with spin–orbit coupling and 1.35 eV without.", "The shortest contact between the crystal's layers is Po–I, which may be partly a chemical bond, unlike those in the van der Waals crystals of our tests."]}, "run_times": {"this_property": ["r²SCAN+rVV10 single point, 15 runs (6 atoms): from 57 s (15 k-points, cell with vacuum) to 94 s (168 k-points) on 4 vCPUs (Intel Xeon), summing to 19 min.", "r²SCAN+rVV10 single point (6 atoms, 168 k-points): 20 s on 16 vCPUs (Intel Xeon).", "r²SCAN+rVV10 relaxation in a fixed cell, 4 runs (6 atoms, 28 k-points, cell with vacuum): from 42 s (4 steps) to 2.0 min (7 steps) on 16 vCPUs (Intel Xeon), summing to 4.3 min.", "r²SCAN+rVV10 single point with band energies, 4 runs (6 atoms, 15 k-points, cell with vacuum): from 26 s (bands at 37 k-points) to 32 s (bands at 45 k-points) on 16 vCPUs (Intel Xeon), summing to 2.0 min.", "r²SCAN+rVV10 single point with band energies, 4 runs (6 atoms, 15 k-points, cell with vacuum): from 68 s (bands at 10 k-points) to 84 s (bands at 19 k-points) on 4 vCPUs (Intel Xeon), summing to 5.0 min.", "HSE06 single point with band energies (6 atoms, 24 k-points, bands at 4 k-points): 81 s on 32 vCPUs (Intel Xeon).", "HSE06 single point with band energies (6 atoms, 72 k-points, bands at 5 k-points): 65 s on 16 vCPUs (Intel Xeon).", "r²SCAN+rVV10+SOC single point with band energies, 2 runs (6 atoms, 15 k-points, cell with vacuum): 68 s (bands at 15 k-points) and 3.0 min (with a search for the band edges over many further k-points) on 16 vCPUs (Intel Xeon).", "Together these used 5.5 vCPU-hours."]}}